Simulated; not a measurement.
{"formula": "CoPtO2", "space_group": "R-3m", "property": "phonon-limited electrical resistivity", "method": {"name": "An attempt at harmonic phonons and their coupling to the electrons by linear response in PBEsol, with spin–orbit coupling, and then at the Boltzmann equation, whose result our own script scales to the converged plasma energy", "program": "dft", "known_error": "In our tests on 16 heavy metals it gave 0.6 to 1.3 times the measured resistivities, and typically 0.85 times. Those runs had passed the checks that this one failed."}, "notes": ["The second relaxation has no spin–orbit coupling.", "It's in PBEsol since the DFT code's linear response in r²SCAN doesn't take spin–orbit coupling."], "caution": "Some of these results are doubtful; see the notes after them.", "values": {"resistivity_300K_microohm_cm": null}, "structure": {"cell": {"a": 2.823, "c": 17.786}, "sites": [["Co", "3a", 0, 0, 0], ["Pt", "3b", 0, 0, 0.5], ["O", "6c", 0, 0, 0.3877]], "relaxed_in": "r²SCAN", "starting_structure": "a calculated one from the Materials Project"}, "measured": ["The measured resistivity is 1.82 μΩ cm, in the basal plane, at room temperature, by multi-contact electrical measurement, on single crystals (Nandi et al., arXiv:1804.01896, 2018).", "A measured resistivity includes scattering by defects, and in a magnet by spins."], "ground_state": {"method": "r²SCAN", "program": "dft", "energy_above_hull_meV_per_atom": 0, "magnetic_order": "none"}, "notes_on_the_results": {"notes": ["No value is given. Along one direction its plasma energy is only 0.091 eV, so it hardly conducts that way, and the Boltzmann equation is unsure there.", "The run's numbers follow all the same. They may be far off.", "The DFT code relaxed the crystal again in PBEsol, where its volume is 1.4% smaller. Linear response gave its harmonic phonons and their coupling to the electrons, with spin–orbit coupling, on a mesh that stands for a supercell 11 Å wide. The electrons' smearing of 0.4 eV, with which the phonons were calculated, can hide a weak charge-density wave.", "By the Boltzmann equation, phonons give a perfect crystal 3.50 μΩ cm at 300 K, as the inverse of its mean conductivity. It is 2.33 in the plane of a and b, and 3480 along c.", "Carriers, in PBEsol: a plasma energy of 4.43 eV, 0.10 states per eV per atom at the Fermi level, and a root mean square speed of 0.89 × 10⁶ m/s. The plasma energy is a root mean square over directions.", "Scattering: λ = 0.06, and λ_tr = 0.06 with each collision counted by how much it turns the current. Half of λ_tr comes from phonons under 15.4 meV. The lifetime, by Drude's formula, is 71.4 fs.", "In μΩ cm, the resistivity is 1207 λ_tr over the square of the plasma energy in eV, times 0.95 for how fully 300 K excites the phonons, and times 0.98 for the rest: the current favours the states that scatter least, and the bands change within kT of the Fermi level. With only the temperature and the phonons' excitation changed, as in Ziman's formula, it rises by 0.364% per K at 300 K, and falls to 0.57 μΩ cm at 77 K, where that formula errs high.", "The mean free path, weighted by the current, is 60.9 nm. A square wire 8 nm wide along a, the best of three directions at right angles, would have 7.51 μΩ cm, if its walls scatter every electron diffusely. That isn't converged, so it isn't among the values.", "By Drude's formula, the resistivity is scaled from the plasma energy on the Fermi surface's mesh to the converged one. The mean free path isn't scaled, and its change with the mesh isn't given. With an eighth of the points on the mesh for the Fermi surface, the resistivity comes out 10% lower, and changes by up to 10% along single directions, and the wire's differs by 46%. That is usually mostly the coarser mesh's own error, and no error bar. The full mesh's density of states is within 3% of the converged one. The phonons' own mesh wasn't refined."]}, "run_times": {"this_property": ["PBEsol single point (4 atoms, 256 k-points): 1 s on 4 vCPUs (AMD EPYC).", "PBEsol relaxation (4 atoms, 1,323 k-points, 6 steps): 11 s on 4 vCPUs (AMD EPYC).", "PBEsol relaxation (4 atoms, 5,776 k-points, 4 steps): 13 s on 16 vCPUs (AMD EPYC).", "PBEsol+SOC DFPT electron–phonon coupling with its ground state, Boltzmann resistivity and Eliashberg equations (4 atoms, 864 k-points, 32-point q-mesh, 16,384-point fine k- and q-mesh): 37 min on 60 vCPUs (AMD EPYC).", "Together these used 37 vCPU-hours."]}}